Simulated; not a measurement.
{"material": "Cu₁₀Sn₃ with Pt on 10 of 20 Cu sites and Bi on 1 of 6 Sn sites", "family": "alloyed compounds of solder joints and wire bonds", "design": {"compound": "Cu10Sn3", "pad_additive": "Pt", "pad_percent": 50, "solder_additive": "Bi", "solder_percent": 20}, "formula": "Cu10Pt10Sn5Bi", "started_from": "a measured structure of the plain compound (Brandon et al., Acta Crystallographica B 31, 774, 1975; Crystallography Open Database 2106488)", "space_group_of_that_start": "P6_3", "method": "r²SCAN, at 0 K, with the cell and atoms relaxed and without spin–orbit coupling", "check_against_measurements": {"summary": "For plain compounds the change of volume passed its check against diffraction, where differences between two missed by 1.6 percentage points (root mean square, 106 crystals), or 2.1 for those of Fe and Co (19). So did an additive's effect on it in alloys without Fe or Co, missing by 0.8 in 10 series. The heat was compared with calorimetry on 52 crystals, and on 11 additions, whose effects it missed by 3.7 kJ for each mole of atoms, against a bar of 2.5, and the energy above rivals is unchecked.", "properties": {"change of volume": {"bar": "missed, with an error in an additive's effect of 1.01 percentage points in alloys with Fe or Co, the only ones that missed, against a bar of 1 and 1.7 for predicting no change", "least_change_taken_as_resolved": "2.2 percentage points"}, "heat of reaction": {"bar": "missed, with an error in a change of 11 kJ for each mole of atoms, against a bar of 8 and 27 for predicting no change", "least_change_taken_as_resolved": "11.1 kJ/mol of atoms"}}}, "warnings": "The compound is in the lowest of the ordered structures that were tried, which isn't always the one that is known, and it may form only when hot or under pressure. Most measured compounds of Cu, Ni, Fe and Co give out more heat than is calculated, so a positive heat needn't mean that one doesn't form. The rivals are the elements and a list of binary compounds, calculated in the same way, with no solid solutions or ternary compounds. Phonons aren't tested.", "volume_change_on_forming_from_the_solid_elements_percent": -8.04, "heat_of_formation_kJ_per_mole_of_atoms": -22.97, "energy_above_its_rivals_kJ_per_mole_of_atoms": 12.37, "rivals_lowest_mixture_by_shares_of_the_atoms": {"Cu3Pt": 0.462, "CuPt": 0.077, "PtBi": 0.077, "PtSn": 0.385}, "largest_move_of_an_atom_on_relaxing_angstrom": 0.33, "largest_strain_of_the_cells_shape_percent": 3.7, "passes_the_test_of_stability": false, "test_of_stability": "On relaxing, no atom moves by over 0.6 Å and the cell's shape strains by at most 12%. The crystal also lies at most 5 kJ for each mole of atoms above its rivals, or, if the compound without additives already lies above its own rivals, at most 5 kJ more than that.", "volume_cubic_angstrom_per_atom": 15.633, "density_g_per_cm3": 13.844, "structure_before_relaxing": {"cell_angstrom": [[7.5848, 0.0, 0.0], [-3.7924, 6.5686, 0.0], [0.0, 0.0, 8.1373]], "symbols": ["Cu", "Cu", "Cu", "Cu", "Cu", "Cu", "Cu", "Pt", "Pt", "Cu", "Pt", "Pt", "Pt", "Pt", "Pt", "Pt", "Pt", "Cu", "Pt", "Cu", "Sn", "Sn", "Sn", "Sn", "Sn", "Bi"], "fractional_positions": [[0.0, 0.0, 0.0], [0.0, 0.0, 0.5], [0.33333, 0.66667, 0.0677], [0.66667, 0.33333, 0.5677], [0.33333, 0.66667, 0.404], [0.66667, 0.33333, 0.904], [0.33333, 0.66667, 0.7327], [0.66667, 0.33333, 0.2327], [0.0179, 0.3528, 0.5622], [0.6651, 0.0179, 0.0622], [0.6472, 0.6651, 0.5622], [0.9821, 0.6472, 0.0622], [0.3349, 0.9821, 0.5622], [0.3528, 0.3349, 0.0622], [0.035, 0.3574, 0.8946], [0.6776, 0.035, 0.3946], [0.6426, 0.6776, 0.8946], [0.965, 0.6426, 0.3946], [0.3224, 0.965, 0.8946], [0.3574, 0.3224, 0.3946], [0.02, 0.32, 0.2277], [0.7, 0.02, 0.7277], [0.68, 0.7, 0.2277], [0.98, 0.68, 0.7277], [0.3, 0.98, 0.2277], [0.32, 0.3, 0.7277]]}, "structure_after_relaxing": {"cell_angstrom": [[7.4879, -0.0167, 0.0959], [-3.7584, 6.4816, -0.1404], [0.1009, -0.1128, 8.3887]], "symbols": ["Cu", "Cu", "Cu", "Cu", "Cu", "Cu", "Cu", "Pt", "Pt", "Cu", "Pt", "Pt", "Pt", "Pt", "Pt", "Pt", "Pt", "Cu", "Pt", "Cu", "Sn", "Sn", "Sn", "Sn", "Sn", "Bi"], "fractional_positions": [[0.00206, 0.00771, -0.00739], [0.00321, 0.00158, 0.46069], [0.33485, 0.6678, 0.03775], [0.65773, 0.32072, 0.53951], [0.335, 0.65378, 0.42005], [0.66635, 0.34762, 0.93141], [0.33424, 0.66672, 0.72558], [0.67143, 0.33638, 0.23629], [0.02324, 0.35653, 0.55976], [0.67329, 0.02703, 0.06144], [0.66727, 0.67422, 0.55402], [0.99257, 0.67527, 0.07353], [0.29757, 0.95275, 0.55574], [0.33582, 0.32845, 0.09016], [0.00625, 0.33678, 0.90159], [0.67215, 0.00448, 0.3876], [0.66029, 0.70273, 0.89288], [0.98008, 0.64723, 0.39971], [0.34262, 0.97332, 0.89846], [0.34851, 0.32279, 0.4077], [0.01951, 0.32808, 0.2357], [0.69388, 0.02811, 0.72325], [0.67219, 0.69449, 0.22001], [0.97128, 0.6649, 0.73634], [0.31052, 0.98007, 0.23421], [0.32811, 0.30042, 0.73982]]}, "additives_sites": "One ordered arrangement, the lowest that the learned potential PET-MAD found on relaxing candidates. It also gave the starting volume.", "run_times": ["search of arrangements with the learned potential PET-MAD (26 atoms): 345 s on 16 vCPUs (AMD EPYC).", "r²SCAN relaxation of the cell (26 atoms): 1,141 s on 16 vCPUs (AMD EPYC).", "r²SCAN relaxation of the cell (26 atoms): 915 s on 60 vCPUs (AMD EPYC).", "r²SCAN bands in the DFT code (26 atoms): 126 s on 60 vCPUs (AMD EPYC)."]}